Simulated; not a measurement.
{"formula": "CaWON2", "space_group": "P1", "property": "orbital make-up of the electronic states", "method": {"name": "r²SCAN, with Löwdin's projections of the states", "program": "our DFT code", "known_error": "In our tests on 61 crystals, our DFT code and VASP agreed within 0.05 eV on a centre and 1 point on a share nine times in ten, but another choice of orbitals often changes a share by 10 to 60% of itself, and typically moves a centre by 0.1 eV, or by 0.3 for an early metal's d and 0.7 for a metal's p."}, "notes": ["Our DFT code projects the states on free atoms' orbitals, made orthogonal by Löwdin's method, and our own script averages over energy, so counts and shares are approximate.", "A shell's centre is the mean energy of the middle 80% of its filled states, over all its element's atoms, and its marks are the means around their 10% and 90% points. Its count includes its share of the bonds, so a formally empty shell has one too.", "What a shell has below the lowest energy that is counted, as in the 2s bands of N, O and F, is left out, so its count can be short.", "Energies are from the valence-band top, and states are counted down to −12 eV. A shell may have gaps between its marks, so its centre is a mean and needn't be a level. Weight in a distant band can pull a mark far out, and the centre too.", "The shares of the highest filled and the lowest empty state are means over any states that are degenerate with them. Those within 0.3 eV can differ, since a flatter band nearby can outweigh that state.", "The rest of the states lies in shells that aren't named, such as most elements' outer s, or in no orbital, as between the atoms. Most metals' empty p shells aren't projected on, so their neighbours' counts and shares take in part of that weight.", "The empty d shell of Ca is projected on for the shares, and not for the counts.", "The d shell of Ca is wide enough to take in part of the neighbours' states, so its weight in the filled states can be too high.", "These states are calculated without spin–orbit coupling, which would split W 5d."], "values": {"filled_shells": {"W 5d": {"electrons_per_atom": 3.4, "centre_eV": -4.58, "lower_mark_eV": -6.2, "upper_mark_eV": -2.1}, "O 2p": {"electrons_per_atom": 5.1, "centre_eV": -3.61, "lower_mark_eV": -6.0, "upper_mark_eV": -1.6}, "N 2p": {"electrons_per_atom": 4.2, "centre_eV": -3.06, "lower_mark_eV": -5.7, "upper_mark_eV": -0.8}}, "shares_within_0.3_eV_of_the_valence_band_top_percent": {"N 2p": 85, "O 2p": 6, "Ca 3d": 5, "W 5d": 3, "the rest": 2}, "shares_within_0.3_eV_of_the_conduction_band_bottom_percent": {"W 5d": 66, "N 2p": 21, "O 2p": 7, "Ca 3d": 3, "the rest": 3}, "shares_of_the_highest_filled_state_percent": {"N 2p": 86, "O 2p": 6, "Ca 3d": 5, "W 5d": 2, "the rest": 2}, "shares_of_the_lowest_empty_state_percent": {"W 5d": 62, "N 2p": 27, "O 2p": 6, "Ca 3d": 3, "the rest": 2}}, "structure": {"cell": {"a": 5.516, "b": 5.533, "c": 9.632, "alpha": 74.29, "beta": 73.61, "gamma": 60.7}, "sites": [["Ca", "1a", 0, 0, 0], ["Ca", "1a", 0.2383, 0.2488, 0.2526], ["Ca", "1a", 0.4919, 0.49, 0.4991], ["Ca", "1a", 0.7449, 0.7788, 0.7348], ["W", "1a", 0.0939, 0.1504, 0.6344], ["W", "1a", 0.3542, 0.3984, 0.8727], ["W", "1a", 0.6291, 0.6328, 0.1173], ["W", "1a", 0.8778, 0.8561, 0.3672], ["O", "1a", 0.0791, 0.9032, 0.5303], ["O", "1a", 0.5181, 0.0271, 0.5312], ["O", "1a", 0.5618, 0.3766, 0.0441], ["O", "1a", 0.7846, 0.2494, 0.3019], ["N", "1a", 0.0203, 0.4843, 0.0339], ["N", "1a", 0.2112, 0.3155, 0.7521], ["N", "1a", 0.232, 0.717, 0.255], ["N", "1a", 0.2987, 0.7505, 0.7863], ["N", "1a", 0.487, 0.9447, 0.992], ["N", "1a", 0.6839, 0.8099, 0.2595], ["N", "1a", 0.7647, 0.2073, 0.7671], ["N", "1a", 0.9605, 0.4802, 0.502]], "relaxed_in": "r²SCAN", "starting_structure": "a calculated one from the Open Quantum Materials Database"}, "ground_state": {"method": "r²SCAN", "program": "our DFT code", "energy_above_hull_meV_per_atom": 0, "magnetic_order": "none"}, "notes_on_the_results": {"notes": ["The remaining notes are on the crystal's structure and ground state.", "At its size, the gap in r²SCAN is typically 20 to 40% too narrow, by our tests, and can be under half the real one."]}, "run_times": {"this_property": ["Our DFT code, r²SCAN single point with density of states, 2 runs (20 atoms, 108 k-points, 864-point k-mesh for the density of states): 1.9 min each on 16 vCPUs (AMD EPYC).", "Of these, the runs added for the analysis of the shells (methods run: r²SCAN) used 30 vCPU-minutes.", "Of these, the runs added for the analysis of the band edges (methods run: r²SCAN) used 30 vCPU-minutes.", "A calculation may also rest on runs that weren't added for it."]}}